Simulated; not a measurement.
{"formula": "CdS", "space_group": "F-43m", "property": "band gap under pressure", "method": {"name": "r²SCAN, from cells of slightly less and more volume with the shape and atoms relaxed, at 0 K", "program": "dft", "known_error": "In our tests of r²SCAN on nine mostly stiff crystals without moments, the gap's dE/d ln V was on average 1.0 eV from the measured one and its dE/dP 7 meV per GPa, though a soft crystal's error per GPa can be many times that."}, "notes": ["The remaining notes are on the crystal's structure and ground state.", "The gap in r²SCAN is typically 20 to 30% too narrow, by our tests."], "structure": {"cell": {"a": 5.878}, "sites": [["Cd", "4a", 0, 0, 0], ["S", "4c", 0.25, 0.25, 0.25]], "relaxed_in": "r²SCAN", "starting_structure": "a measured one from the Crystallography Open Database"}, "values": {"gap_slope_with_pressure_meV_per_GPa": 38.0, "gap_slope_with_log_volume_eV": -2.3, "least_direct_gap_slope_with_log_volume_eV": -2.3, "hydrostatic_bulk_modulus_GPa": 60.5}, "measured": ["Measured on CdS (P63mc): bulk modulus 61.5 GPa.", "Measured on CdS (wurtzite, P63mc): bulk modulus 62 GPa (298 K).", "Measured on CdS (hexagonal, P63mc): bulk modulus 59 GPa (polycrystal, 293 K).", "Measured on CdS (P63mc): pressure slope of the gap 45 meV/GPa.", "Measured on CdS (wurtzite, P63mc): pressure slope of the gap 45 meV/GPa (direct gap)."], "ground_state": {"method": "r²SCAN", "program": "dft", "energy_above_hull_meV_per_atom": 0, "band_gap_eV": 1.54, "magnetic_order": "none"}, "notes_on_the_results": {"notes": ["With 2% less and more volume (steps of 0.02 in ln V), and the shape and atoms relaxed, the pressure changes by +1.26 and −1.16 GPa, which is a bulk modulus of 60.5 GPa.", "The r²SCAN gap changes by +46 meV when squeezed and by −46 meV when stretched, so dE/d ln V is −2.30 eV and dE/dP is 38.0 meV per GPa.", "The gap stays direct, so the least direct gap has nearly the same slope."]}, "run_times": {"this_property": ["r²SCAN relaxation in a fixed cell, 3 runs (2 atoms, 9×9×9 k-mesh, 1 step): 2 to 5 s each on 4 vCPUs, summing to 9 s.", "r²SCAN single point with band energies, 3 runs (2 atoms, 6×6×6 k-mesh, bands at 32 k-points): 1 s each on 4 vCPUs (AMD EPYC), summing to 3 s.", "Together these used 48 vCPU-seconds."]}}